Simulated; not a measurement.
{"formula": "PdSe8Cl2", "space_group": "Pbca", "property": "electric field gradients and quadrupole couplings", "method": {"name": "r²SCAN+rVV10", "program": "dft", "known_error": "In our tests on 74 crystals, 83 quadrupole couplings of various elements lay typically 10% from the measured ones, and within 25% four times in five, though small ones can be far off."}, "notes": ["The gradients are for atoms at rest. Vzz is the tensor's principal value of largest size. A coupling is the size of eQVzz/h, for the isotope's tabulated quadrupole moment Q (Stone, IAEA, INDC(NDS)-0833, 2021). A site's number counts its element's sites in the structure's order.", "The remaining notes are on the crystal's structure and ground state.", "In our tests on compounds of Rh, Ir, Pd, Pt or Au with oxygen or a halogen, the gap in r²SCAN+rVV10 was typically 30 to 50% narrower than HSE06's, which may itself be too wide."], "values": {"sites": {"Pd": {"Vzz_1e21_V_per_m2": null}, "Se1": {"Vzz_1e21_V_per_m2": -57.9, "asymmetry": 0.38}, "Se2": {"Vzz_1e21_V_per_m2": -63.5, "asymmetry": 0.35}, "Se3": {"Vzz_1e21_V_per_m2": -61.3, "asymmetry": 0.32}, "Se4": {"Vzz_1e21_V_per_m2": -36.0, "asymmetry": 0.56}, "Cl": {"Vzz_1e21_V_per_m2": 16.4, "asymmetry": 0.15, "Vzz_axis": "towards a neighbouring Pd", "isotope": "35Cl", "quadrupole_coupling_size_MHz": 32.5, "highest_NQR_line_MHz": 16.3}}}, "structure": {"cell": {"a": 8.991, "b": 13.67, "c": 9.638}, "sites": [["Pd", "4a", 0, 0, 0], ["Se", "8c", 0.0881, 0.1257, 0.3802], ["Se", "8c", 0.0893, 0.2261, 0.1873], ["Se", "8c", 0.1226, 0.5267, 0.1558], ["Se", "8c", 0.2048, 0.1155, 0.0195], ["Cl", "8c", 0.1011, 0.6107, 0.6555]], "relaxed_in": "r²SCAN+rVV10", "starting_structure": "a calculated one from the Materials Project"}, "ground_state": {"method": "r²SCAN+rVV10", "program": "dft", "energy_above_hull_meV_per_atom": 0, "magnetic_order": "none"}, "notes_on_the_results": {"notes": ["In 10²¹ V/m², Vzz comes out as −11.2 (asymmetry 0.43) at Pd. That isn't given as a value, since it's what is left of large parts that cancel, on which our codes have disagreed.", "By Löwdin's projections, Cl's p orbital along the axis of Vzz holds 1.65 electrons, and the two across it 1.91 each on average. These counts move charge from anions to cations, so they compare only between sites with like neighbours, and to about 0.03 electron. In our tests such counts followed large changes of a gradient, but not always those of about 10%."]}, "run_times": {"this_property": ["r²SCAN+rVV10 single point with electric field gradients (44 atoms, 36 k-points): 43 s on 16 vCPUs (Intel Xeon).", "r²SCAN+rVV10 single point (44 atoms, 36 k-points): 1.8 min on 16 vCPUs (Intel Xeon).", "Together these used 39 vCPU-minutes."]}}